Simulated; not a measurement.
{"formula": "CeNpBr6", "space_group": "C2/m", "property": "effective masses", "method": {"name": "r²SCAN+rVV10 without spin–orbit coupling or phonons, as the bare bands' conductivity masses, averaged over each edge's carriers at 300 K", "program": "The DFT code and BoltzTraP2 26.3.1"}, "notes": ["A carrier's mass is the harmonic mean over directions.", "The distance to the next band is the least at one k-point, among the states within 0.1 eV of the edge.", "The moments are held in their order, which a real crystal may have lost at 300 K. Another order, even of nearly the same energy, can halve or double a heavy mass.", "Values are capped at 50 mₑ. A heavier mass is only rough, and the interpolation's noise can make it far too light.", "In reality an actinide's 5f bands are much changed by spin–orbit coupling and by correlation, which are left out, so the figures for any edge that is made of them are only a rough guide.", "The remaining notes are on the crystal's structure and ground state.", "r²SCAN leaves the 4f electron of trivalent Ce at the Fermi level, which can make an insulator a metal. A partly filled 4f shell has several states in r²SCAN, and a calculation can end in one that is up to 0.1 eV per atom above the lowest.", "A partly filled 5f shell has several states in r²SCAN, and a calculation can end in one that is up to 0.1 eV per atom above the lowest, with another gap and another ranking of the magnetic orders.", "The ground state's moments on neptunium are the spins alone, without the orbital moments that spin–orbit coupling brings. The real moments on neptunium, and their order, may be quite different, or they may vanish.", "r²SCAN puts the filled 5f levels of neptunium too high and the empty ones too low, so the real gap may be much wider than r²SCAN's, as it was by 1.5 to 2 eV in our tests of three dioxides.", "r²SCAN+rVV10 can choose the wrong magnetic order, or give one to a crystal that really has none."], "caution": "Some of these results are doubtful; see the notes after them.", "values": {"electron_mass_mₑ": 10, "electron_masses_by_direction_mₑ": {"along [101]": 3.9, "along [10−1]": 32, "along b": "over 50"}, "electron_mass_within_layers_mₑ": 6.9, "electron_density_of_states_mass_mₑ": 14, "effective_density_of_conduction_states_at_300_K_per_cm3": 1.3e+21, "distance_to_the_next_conduction_band_of_its_spin_eV": 0.0, "hole_mass_mₑ": "over 50", "hole_masses_by_direction_mₑ": {"along [101]": "over 50", "along [10−1]": "over 50", "along b": "over 50"}, "hole_mass_within_layers_mₑ": "over 50", "hole_density_of_states_mass_mₑ": 24, "effective_density_of_valence_states_at_300_K_per_cm3": 2.9e+21, "distance_to_the_next_valence_band_of_its_spin_eV": 0.21}, "structure": {"cell": {"a": 7.21, "b": 11.67, "c": 7.211, "beta": 106.46}, "sites": [["Ce", "2a", 0, 0, 0], ["Np", "2d", 0, 0.5, 0.5], ["Br", "4i", 0.2497, 0, 0.7479], ["Br", "8j", 0.2472, 0.3331, 0.7488]], "relaxed_in": "r²SCAN+rVV10", "starting_structure": "a calculated one from the Alexandria database"}, "ground_state": {"method": "r²SCAN+rVV10", "program": "dft", "energy_above_hull_meV_per_atom": 99, "magnetic_order": "antiferromagnetic"}, "notes_on_the_results": {"notes": ["Electrons: 3.88 mₑ along [101], 32.4 along [10−1] and 4800 along b, with a harmonic mean of 10.4. Within the layers the mass runs from 3.88 mₑ along [101] to 32.4 along [10−1], with a harmonic mean of 6.93. Their density-of-states mass, with all bands and valleys, is 13.9 mₑ. At the edge's own wavevector, the next band of its spin lies 0.06 eV higher. Among the states within 0.1 eV of the edge, that vertical distance falls to zero.", "Holes: 870 mₑ along [101], 7800 along [10−1] and 83000 along b, with a harmonic mean of 2300. Within the layers the mass runs from 860 mₑ along [101] to 7900 along [10−1], with a harmonic mean of 1600. Their density-of-states mass, with all bands and valleys, is 23.9 mₑ. At the edge's own wavevector, the next band of its spin lies 0.21 eV lower. Among the states within 0.1 eV of the edge, that vertical distance is no smaller.", "The gap of these bands, 1.09 eV, is well under HSE06's, 3.38, so their edges may be other states than the real ones, or have other shapes.", "The conduction band may be cerium's 4f, which r²SCAN misplaces.", "The magnetic cell is twice as large as the crystal's primitive cell. That folds the bands, so the next band can be the same one, brought from another wavevector."], "on_the_method": {"known_error": "We have no test on magnets or on bands as narrow as its electrons' and holes', whose masses depend strongly on the functional, and whose real carriers often hop as small polarons."}}, "run_times": {"this_property": ["r²SCAN+rVV10 single point with band energies, 7 runs (16 atoms, 90 k-points, spin-polarised): from 2.3 min to 11 min (both of those: bands at 36 k-points) on 16 vCPUs (Intel Xeon), summing to 55 min.", "BoltzTraP2, band interpolation and Boltzmann transport (16 atoms, 16 bands, 228 irreducible k-points): 5 s on 4 vCPUs (AMD EPYC).", "Together these used 15 vCPU-hours."]}}